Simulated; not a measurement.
{"formula": "LiErO2", "space_group": "I4_1/amd", "property": "refractive index and optical absorption", "method": {"name": "r²SCAN by independent particles, moved to HSE06's gap, without excitons, local fields, phonons or spin–orbit coupling", "program": "our DFT code"}, "notes": ["The 4f electrons of Er are held in the core, so every transition from or to them is missing, and the real crystal can absorb light below these onsets.", "The remaining notes are on the crystal's structure and ground state.", "A real form can lie above another if it is made at high pressure or temperature. DFT can also misrank two forms, as r²SCAN puts rutile above anatase, and hcp Co above bcc.", "Er is calculated as trivalent, with its 4f electrons held in the core, so their moment and levels are left out. Its PAW file is pslibrary's, regenerated with an added f projector that was set by agreement with VASP.", "The gap in r²SCAN is usually too narrow, but the 4f levels that are left out, above all Pr's and Tb's, can really lie inside a wide gap, and make the real one narrower still."], "caution": "The crystal's structure or ground state is in some doubt; see the notes after the results.", "values": {"refractive_index_at_long_wavelengths": 1.83, "electronic_permittivity": 3.35, "refractive_index_at_589_nm": 1.85, "refractive_index_at_589_nm_by_polarisation": {"across c": 1.85, "along c": 1.87}, "birefringence_at_long_wavelengths": 0.019, "birefringence_at_589_nm": 0.021, "abbe_number": 47, "onset_of_direct_absorption_at_1_per_μm_eV": 6.05, "onset_above_band_gap_eV": 0.09, "onset_of_direct_absorption_at_10_per_μm_eV": 6.89, "direct_absorption_at_589_nm_per_μm": 0, "efficiency_of_an_ideal_solar_cell_0.5_μm_thick_by_direct_absorption_percent": 0.0}, "structure": {"origin_choice": 2, "cell": {"a": 4.384, "c": 10.214}, "sites": [["Li", "4a", 0, 0.75, 0.125], ["Er", "4b", 0, 0.25, 0.375], ["O", "8e", 0, 0.25, 0.1525]], "relaxed_in": "r²SCAN", "starting_structure": "a measured one from the Crystallography Open Database"}, "ground_state": {"method": "r²SCAN", "program": "our DFT code", "energy_above_hull_meV_per_atom": 18, "magnetic_order_without_4f_moments": "none"}, "notes_on_the_results": {"notes": ["Every transition is moved up by 0.93 eV, which makes the least direct gap 5.99 eV, as in HSE06. The band gap in HSE06 is 5.96 eV, and without phonons nothing is absorbed between the two.", "The transition across r²SCAN's least direct gap, at Γ, is allowed: its Kane energy 2|p|²/m is 2.82 eV, as a mean over polarisations (4.2 across c and 0.00 along c). That is summed over the 2 transitions within about 0.03 eV of the lowest.", "Some polarisation reaches 1 per μm at 6.02 eV, and at 6.27 eV all of them do, a spread of 0.25 eV. By axis, it is first reached at 6.02 eV across c and 6.27 eV along c.", "Up to 13 eV, the mean ε₂, smoothed, has peaks of 6.7 at 8.5 eV and 3.7 at 12.0 eV.", "The onsets share the error of HSE06's gap. In our tests on crystals other than halides to which it gave 4 to 6 eV, HSE06 missed 14 measured band gaps by 0.4 eV on average, nearly always too narrow, and 28 edges of absorption by as much, either way.", "The remaining notes are on the crystal's structure and ground state.", "The crystal lies 18 meV per atom above another structure of this formula, one built by analogy with a form of LiDyO₂, in space group Pnma."], "on_the_method": {"known_error": "We have no test with 4f electrons held in the core, and in our tests on 54 other crystals with direct gaps over 1.2 eV, it missed the refractive index measured below the gap by 3% on average."}}, "run_times": {"this_property": ["Our DFT code, HSE06 single point with band energies (8 atoms, 75 k-points, bands at 5 k-points): 36 s on 16 vCPUs (AMD EPYC).", "Our DFT code, r²SCAN single point with independent-particle optics, 2 runs (8 atoms, 200 k-points): 7 s (1 k-point for the optics, 25 empty bands) and 77 s (33 empty bands) on 4 vCPUs (AMD EPYC).", "Together these used 15 vCPU-minutes."]}}